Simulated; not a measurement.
{"formula": "Tl2SeBr2Cl4", "space_group": "I4/mmm", "property": "effective masses", "method": {"name": "r²SCAN+rVV10 without spin–orbit coupling or phonons, as the bare bands' conductivity masses, averaged over each edge's carriers at 300 K", "program": "The DFT code and BoltzTraP2 26.3.1", "known_error": "In our tests against HSE06 with spin–orbit coupling, r²SCAN's mean masses were 8% off for the electrons of 12 semiconductors and 13% off for the holes of nine, which were mostly too light."}, "notes": ["A carrier's mass is the harmonic mean over directions.", "The distance to the next band is the least at one k-point, among the states within 0.1 eV of the edge.", "Spin–orbit coupling on its heavy atoms can change the masses markedly.", "Coordinates of k are in the reciprocal axes of the conventional cell.", "The remaining notes are on the crystal's structure and ground state.", "Without spin–orbit coupling, the gap in r²SCAN+rVV10 of a halide of Tl or Pb is typically about 10% too narrow."], "values": {"electron_mass_mₑ": 0.48, "electron_masses_by_direction_mₑ": {"in the ab plane": 0.56, "along c": 0.37}, "electron_density_of_states_mass_mₑ": 1.3, "effective_density_of_conduction_states_at_300_K_per_cm3": 3.5e+19, "conduction_bottom_at": "zone-boundary point k = (0.5, 0, 0.5)", "distance_to_the_next_conduction_band_eV": 1.15, "hole_mass_mₑ": 2.2, "hole_masses_by_direction_mₑ": {"in the ab plane": 2.4, "along c": 1.8}, "hole_density_of_states_mass_mₑ": 3.1, "effective_density_of_valence_states_at_300_K_per_cm3": 1.4e+20, "valence_top_at": "near k = (0, 0, 0.86)", "distance_to_the_next_valence_band_eV": 0.09}, "structure": {"cell": {"a": 6.994, "c": 10.09}, "sites": [["Tl", "4d", 0, 0.5, 0.25], ["Se", "2a", 0, 0, 0], ["Br", "4e", 0, 0, 0.2547], ["Cl", "8h", 0.2435, 0.2435, 0]], "relaxed_in": "r²SCAN+rVV10", "starting_structure": "a calculated one from the Alexandria database"}, "ground_state": {"method": "r²SCAN+rVV10", "program": "dft", "energy_above_hull_meV_per_atom": 3, "magnetic_order": "none"}, "run_times": {"this_property": ["r²SCAN+rVV10 single point with band energies, 2 runs (9 atoms, 75 k-points): 9 s (bands at 1 k-point) and 13 s (bands at 27 k-points) on 4 vCPUs (Intel Xeon).", "r²SCAN+rVV10 single point with band energies, 5 runs (9 atoms, 75 k-points): from 12 s (bands at 166 k-points) to 18 s (bands at 320 k-points) on 16 vCPUs (Intel Xeon), summing to 72 s.", "BoltzTraP2, band interpolation and Boltzmann transport (9 atoms, 4 bands, 505 irreducible k-points): 9 s on 4 vCPUs (AMD EPYC).", "Together these used 21 vCPU-minutes."]}}